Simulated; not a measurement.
{"formula": "BiMoO4Cl", "space_group": "C2/m", "property": "refractive index and optical absorption", "method": {"name": "r²SCAN by independent particles, moved to HSE06's gap, without excitons, local fields, phonons or spin–orbit coupling", "program": "dft", "known_error": "In our tests on 54 crystals with direct gaps over 1.2 eV, it missed the refractive index measured below the gap by 3% on average, while Abbe numbers were about a quarter too high, and absorption near the edge was often only half the measured."}, "notes": ["If p, d or f levels of Bi form a band edge, spin–orbit coupling mixes them, which can brighten a weak or forbidden transition, though not one that parity forbids, and can shrink the spread between polarisations.", "The onsets share the error of HSE06's gap. In our tests on 35 oxides of early transition metals to which it gave over 4 eV, HSE06's gap was always wider than the measured one, mostly an edge of absorption, by 1.0 eV on average.", "Coordinates of k are in the reciprocal axes of the conventional cell.", "The remaining notes are on the crystal's structure and ground state.", "With spin–orbit coupling a gap in r²SCAN is usually too narrow, so it needn't be nearer the real one than the gap without."], "caution": "Some of these results are doubtful; see the notes after them.", "structure": {"cell": {"a": 10.488, "b": 7.433, "c": 7.096, "beta": 107.79}, "sites": [["Bi", "4i", 0.2163, 0, 0.1395], ["Mo", "4i", 0.3632, 0, 0.7303], ["O", "4i", 0.3026, 0, 0.469], ["O", "4i", 0.4624, 0, 0.1952], ["O", "8j", 0.1988, 0.3104, 0.1722], ["Cl", "4i", 0.0049, 0, 0.7581]], "relaxed_in": "r²SCAN", "starting_structure": "a calculated one from the Alexandria database"}, "values": {"refractive_index_at_long_wavelengths": 2.09, "electronic_permittivity": 4.38, "refractive_index_at_589_nm": 2.16, "refractive_index_at_589_nm_by_polarisation": {"along b": 2.09, "at 4° from c": 2.16, "nearly perpendicular to the bc plane": 2.24}, "birefringence_at_long_wavelengths": 0.133, "birefringence_at_589_nm": 0.149, "abbe_number": 22, "onset_of_direct_absorption_at_1_per_μm_eV": 4.52, "onset_above_band_gap_eV": 0.19, "onset_of_direct_absorption_at_10_per_μm_eV": 4.74, "direct_absorption_at_589_nm_per_μm": 0, "efficiency_of_an_ideal_solar_cell_0.5_μm_thick_by_direct_absorption_percent": 0.0}, "ground_state": {"method": "r²SCAN", "program": "dft", "energy_above_hull_meV_per_atom": 8, "magnetic_order": "none"}, "notes_on_the_results": {"notes": ["Every transition is moved up by 0.77 eV, which makes the least direct gap 4.36 eV, as in HSE06. The band gap in HSE06 is 4.33 eV, and without phonons nothing is absorbed between the two.", "The transition across r²SCAN's least direct gap, at the zone-boundary point k = (1, 0, 0), is forbidden or nearly so: its Kane energy 2|p|²/m is under 0.01 eV. The first transition at that point whose mean Kane energy is 1 eV or more lies 0.27 eV higher.", "Some polarisation reaches 1 per μm at 4.47 eV, and at 4.61 eV all of them do, a spread of 0.14 eV. The first polarisation lies along c and the last along b, 90° apart.", "Up to 11 eV, the mean ε₂, smoothed by 0.1 eV, has a peak of 7.9 at 6.7 eV.", "Spin–orbit coupling, which is left out, narrows the least direct gap by 0.50 eV, and may move the onsets by as much.", "The remaining notes are on the crystal's structure and ground state.", "Without spin–orbit coupling, a wide gap in r²SCAN of an oxide of Bi is typically within about 10% of the measured edge of absorption."]}, "run_times": {"this_property": ["HSE06 single point with band energies (14 atoms, 3×3×3 k-mesh, bands at 5 k-points): 24 s on 16 vCPUs (Intel Xeon).", "r²SCAN single point with independent-particle optics (14 atoms, 75 k-points, 122 bands, k·p interpolation between the k-points): 1.9 min on 4 vCPUs (Intel Xeon).", "r²SCAN single point with independent-particle optics (14 atoms, 75 k-points, 1 k-point for the optics, 38 empty bands): 37 s on 4 vCPUs (Intel Xeon).", "Together these used 16 vCPU-minutes."]}}